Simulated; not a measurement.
{"formula": "Sm2ZrS5", "space_group": "Pnma", "property": "lattice thermal conductivity", "of": {"temperature_K": 300}, "method": {"name": "the phonons' Boltzmann equation with three-phonon, four-phonon and isotope scattering, and wave-like tunnelling between branches, on forces from r²SCAN", "program": "Our DFT code, phono3py 4.13 and FourPhonon 1.3, with our own scripts for the force constants", "known_error": "In our test of r²SCAN near 300 K on 44 crystals that are bonded in three dimensions, it lay typically 13% above single crystals' measured values and 50% above polycrystals', and one in ten was off by a factor of 2."}, "notes": ["The crystal is taken as perfectly ordered, and any mixing of its elements on one kind of site, as in a solid solution, would usually lower the conductivity, and greatly if their masses differ widely.", "The conductivity is a mean over directions, for the perfect lattice as it is at 0 K, whether or not that survives to this temperature.", "The force constants were fitted to the forces in 46 randomly displaced supercells, with Born charges found by perturbation theory in our DFT code with r²SCAN.", "The strongest bonds set the cubic forces' share, which says little of a loosely held atom.", "The carriers' medians are weighted by the heat that each mode carries, and that of the free path needn't be the product of the other two. These medians follow whichever modes still carry the heat, so more scattering can raise them.", "Branches are counted from the lowest at each wavevector.", "The phonons' mesh has 175 wavevectors, and a listed mode's share of the heat is that of all its equivalent wavevectors together. The modes nearest Γ also stand for the longer waves that the mesh misses, so their shares, and those of the lowest frequencies, depend on the mesh.", "Tunnelling between branches is in the conductivity, and is left out of the shares of the heat and of the medians.", "The 4f levels of Sm, which scatter phonons and hold heat in a real crystal, are left out.", "An element's sites are numbered in the order in which the structure lists them.", "Wavevectors q are in the reciprocal axes of the conventional cell.", "Our tests of these vibrations against measurement had no crystal with a partly filled 4f shell in the core.", "The remaining notes are on the crystal's structure and ground state.", "Sm is calculated as trivalent, with its 4f electrons held in the core, so their moment and levels are left out. Its PAW file is pslibrary's, regenerated with an added f projector that was set by agreement with VASP.", "Sm's empty 4f level may really lie below the conduction band, and narrow the gap.", "The gap in r²SCAN is typically 20 to 30% too narrow, by our tests."], "structure": {"cell": {"a": 11.648, "b": 7.893, "c": 7.342}, "sites": [["Sm", "8d", 0.1775, 0.0017, 0.0277], ["Zr", "4c", 0.4929, 0.25, 0.0761], ["S", "4c", 0.207, 0.25, 0.315], ["S", "4c", 0.3171, 0.25, 0.8368], ["S", "4c", 0.4962, 0.25, 0.4462], ["S", "8d", 0.09, 0.036, 0.6622]], "relaxed_in": "r²SCAN", "starting_structure": "a calculated one from the Materials Project"}, "values": {"conductivity_W_per_m_K": 2.9, "conductivity_by_axis_W_per_m_K": {"a": 2.3, "b": 3.5, "c": 3.0}, "isotopically_pure_conductivity_W_per_m_K": 3.0, "conductivity_in_100_nm_grains_W_per_m_K": 2.0, "conductivity_by_axis_within_one_100_nm_grain_W_per_m_K": {"a": 1.5, "b": 2.4, "c": 2.0}, "frequency_below_which_heat_is_carried_in_100_nm_grains_cm-1": {"50%": 54, "90%": 150}, "percent_of_heat_by_the_lowest_three_branches_in_100_nm_grains": 61, "lattice_thermal_diffusivity_mm2_per_s": 1.6, "isochoric_heat_capacity_MJ_per_m3_K": 1.8, "heat_carriers": {"median_free_path_nm": 52, "median_speed_km_per_s": 2.7, "median_lifetime_ps": 15, "percent_of_heat_capacity_that_carries_half_the_heat": 0.48}, "frequency_below_which_heat_is_carried_cm-1": {"50%": 46, "90%": 121}, "percent_of_heat_by_frequency_cm-1": {"0 to 20": 7, "20 to 40": 32, "40 to 60": 33, "60 to 80": 8, "80 to 100": 6, "100 to 120": 4, "120 to 140": 3, "140 to 160": 2, "160 to 180": 1, "over 180": 5}, "percent_of_heat_by_branch": {"1": 28, "2": 22, "3": 24, "4": 2, "5": 3, "6": 1, "7 to 96": 21}, "modes_that_carry_the_most_heat": [{"branch": 3, "at": "q = (0, 1/5, 0)", "equivalent_wavevectors": 2, "frequency_cm-1": 46, "speed_km_per_s": 5.2, "lifetime_ps": 31, "percent_of_heat": 5.2}, {"branch": 3, "at": "q = (1/5, 0, 0)", "equivalent_wavevectors": 2, "frequency_cm-1": 26, "speed_km_per_s": 4.3, "lifetime_ps": 48, "percent_of_heat": 3.3}, {"branch": 3, "at": "q = (0, 0, 1/7)", "equivalent_wavevectors": 2, "frequency_cm-1": 33, "speed_km_per_s": 5.0, "lifetime_ps": 31, "percent_of_heat": 3.3}, {"branch": 3, "at": "q = (1/5, 0, 1/7)", "equivalent_wavevectors": 4, "frequency_cm-1": 41, "speed_km_per_s": 4.2, "lifetime_ps": 24, "percent_of_heat": 3.1}, {"branch": 3, "at": "q = (1/5, 1/5, 0)", "equivalent_wavevectors": 4, "frequency_cm-1": 55, "speed_km_per_s": 4.8, "lifetime_ps": 14, "percent_of_heat": 3.0}, {"branch": 1, "at": "q = (1/5, 1/5, 1/7)", "equivalent_wavevectors": 8, "frequency_cm-1": 32, "speed_km_per_s": 2.5, "lifetime_ps": 29, "percent_of_heat": 2.9}, {"branch": 1, "at": "q = (1/5, 0, 0)", "equivalent_wavevectors": 2, "frequency_cm-1": 16, "speed_km_per_s": 2.8, "lifetime_ps": 99, "percent_of_heat": 2.9}, {"branch": 1, "at": "q = (0, 0, 1/7)", "equivalent_wavevectors": 2, "frequency_cm-1": 18, "speed_km_per_s": 2.7, "lifetime_ps": 81, "percent_of_heat": 2.7}], "heat_capacity_weighted_anharmonic_linewidth_percent_of_frequency": 1.7, "cubic_forces_at_classical_thermal_displacements_percent_of_harmonic": 16, "four_phonon_percent_of_heat_carrying_phonons_scattering": 3, "tunnelling_percent_of_conductivity": 9}, "ground_state": {"method": "r²SCAN", "program": "our DFT code", "energy_above_hull_meV_per_atom": 0, "magnetic_order_without_4f_moments": "none"}, "notes_on_the_results": {"notes": ["The conductivity would be 3% higher without four-phonon scattering, and unchanged in the relaxation-time approximation.", "Our own correction for the longest sound waves, which phono3py's mesh samples poorly, gives 17% of the conductivity.", "The grains' walls are taken to scatter every phonon. The conductivity in grains includes 0.27 W/(m K) of tunnelling, which was calculated again with the walls' scattering added to the modes' widths. The values by axis within one grain include tunnelling.", "Tunnelling isn't calculated again for the mean values without four-phonon scattering and with one isotope of each element, but is held at 0.27 W/(m K).", "By the fitted force constants, the lowest optical mode at Γ is 62 cm⁻¹, moving the atoms mostly along c, with 86% of its kinetic energy on Sm and 14% on S; and the lowest mode of the waves that double the cell, at q = (1/2, 0, 0), is 38 cm⁻¹, moving the atoms mostly along c, with 64% of its kinetic energy on Sm, 24% on S (10% on S4) and 12% on Zr. Under 40 cm⁻¹ the fit can be off by tens of cm⁻¹, and can hide a weak instability. A mode can be low because its atoms are heavy, so these shares needn't show which atom is held most loosely.", "A separate calculation of its harmonic spectrum, by frozen waves, found no imaginary mode at its own wavevectors."]}, "run_times": {"this_property": ["Drawing of randomly displaced supercells: 3 s on 4 vCPUs (AMD EPYC).", "Our DFT code, r²SCAN single point, 50 runs: from 15 s (96 atoms, 4 k-points) to 97 s (160 atoms, 2×2×2 k-mesh) on 16 vCPUs, summing to 28 min.", "Our DFT code, r²SCAN DFPT permittivity and Born charges with their ground state (32 atoms, 36 k-points, 144-point k-mesh for the field's response in a reduced basis): 10 min on 16 vCPUs (AMD EPYC).", "phono3py and FourPhonon, phonon Boltzmann transport with three-phonon scattering and randomly sampled four-phonon processes, after a fit of force constants to given forces (32 atoms, 175 three-phonon q-points): 7.0 min on 16 vCPUs (Intel Xeon).", "Together these used 12 vCPU-hours."]}}